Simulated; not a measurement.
{"formula": "MgIn2SnAs4", "space_group": "I-42m", "property": "large polarons", "method": {"name": "r²SCAN+rVV10, by Fröhlich's model and Feynman's solution of it, from the band masses, the Born charges and the vibrations at Γ, with the response to a field in r²SCAN", "program": "dft", "known_error": "In our tests on six simple semiconductors and halides, the electrons' coupling lay within 20% of the value that follows from measurements in five (listed by Devreese, arXiv:cond-mat/0004497) and was half of it in CuCl (whose measured phonon we took from memory), and holes, edges of d or f bands and compounds of Pb, Bi or Po weren't tested."}, "notes": ["Spin–orbit coupling is left out. Where an edge is made of the levels of In or Sn or As, other than s levels, it can change that carrier's mass severalfold, and the other values change with the mass.", "Masses are in electron masses, at the polar phonons' energy from each band edge, and α is the Fröhlich coupling. The model leaves out short-range forces, which can trap a carrier whatever its α."], "caution": "Some of these results are doubtful; see the notes after them.", "structure": {"cell": {"a": 6.076, "c": 12.018}, "sites": [["Mg", "2a", 0, 0, 0], ["In", "4d", 0, 0.5, 0.25], ["Sn", "2b", 0, 0, 0.5], ["As", "8i", 0.2493, 0.2493, 0.1229]], "relaxed_in": "r²SCAN+rVV10", "starting_structure": "a calculated one, made by putting other elements into a structure from the Materials Project or the Crystallography Open Database and relaxing it with the learned potential PET-OMat"}, "values": {"electron_frohlich_coupling": 0.088, "electron_polaron_binding_meV": 2.5, "electron_polaron_mass_m_e": 0.054, "hole_frohlich_coupling": 0.277, "hole_polaron_binding_meV": 8.0, "hole_polaron_mass_m_e": 0.52, "mean_longitudinal_polar_phonon_meV": 29}, "ground_state": {"method": "r²SCAN+rVV10", "program": "dft", "energy_above_hull_meV_per_atom": 0, "magnetic_order": "none"}, "notes_on_the_results": {"notes": ["ε∞ is 10.97 and ε₀ is 13.6, and 1/ε∞ − 1/ε₀, as a mean over directions, is 0.0176. The longitudinal polar modes that screen most lie between 23 and 37 meV.", "Electrons, at Γ: the conductivity mass is 0.054, and α uses ⟨√m⟩² = 0.051. Summed over the polar modes, α is 0.09, and with a mean phonon of 29 meV the length √(ħ/2mω) is 50.8 Å. The polaron is bound by 2.5 meV, and its mass is 0.054.", "Holes, at Γ: the conductivity mass is 0.49, and α uses ⟨√m⟩² = 0.51, over 3 bands. Summed over the polar modes, α is 0.28, and with a mean phonon of 29 meV the length √(ħ/2mω) is 16.2 Å. The polaron is bound by 8.0 meV, and its mass is 0.52. By direction and band, the masses run from about 0.047 to 2.3 or more, so one mass stands for them only roughly.", "Each band within 0.12 eV of an edge is calculated out to 0.4 Å⁻¹ from it, and interpolated smoothly between the calculated directions. The conductivity mass is from the carriers' mean squared speed in those bands, by Boltzmann's weights. Their kT is set to two fifths of the phonons' energy, so that a parabolic band's current would be carried at that energy.", "For the coupling and the range of masses, a band is taken as a parabola in each direction, which understates α and the polaron's mass where it flattens further out. Where it doesn't reach the phonons' energy, the parabola is fitted where it comes nearest to that, and is rough. In the coupling, a split-off band counts by its Boltzmann factor at 300 K, or is left out if it's over 0.04 eV away and flat in some direction. A polaron's mass is the conductivity mass times the factor that Feynman's whole solution gives for the ellipsoid that best fits its band.", "With so narrow a calculated gap, ε∞ and a light band's mass can be far off, and the polarons' values with them.", "The remaining notes are on the crystal's structure and ground state.", "At its size, the gap in r²SCAN+rVV10 is typically 20 to 40% too narrow, by our tests, and can be under half the real one."]}, "run_times": {"this_property": ["r²SCAN+rVV10 finite-difference Γ-point phonons with their ground state (8 atoms, 200 k-points): 2.0 min on 16 vCPUs (AMD EPYC).", "r²SCAN DFPT permittivity and Born charges with their ground state (8 atoms, 200 k-points, 4,320-point k-mesh for the field's response in a reduced basis): 40 min on 32 vCPUs (Intel Xeon).", "r²SCAN+rVV10 single point with band energies (8 atoms, 5×5×5 k-mesh, bands at 49 k-points): 39 s on 4 vCPUs (Intel Xeon).", "Together these used 22 vCPU-hours."]}}